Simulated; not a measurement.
{"formula": "Ba2UO2(PO4)2", "space_group": "P-1", "property": "electric field gradients and quadrupole couplings", "method": {"name": "r²SCAN", "program": "dft", "known_error": "In our tests on 74 crystals, 83 quadrupole couplings of various elements lay typically 10% from the measured ones, and within 25% four times in five, though small ones can be far off."}, "notes": ["The gradients are for atoms at rest. Vzz is the tensor's principal value of largest size. A coupling is the size of eQVzz/h, for the isotope's tabulated quadrupole moment Q (Stone, IAEA, INDC(NDS)-0833, 2021). A site's number counts its element's sites in the structure's order. The gradients are calculated with harder PAW data than usual, which can change the gradients at elements other than U by about a tenth.", "Spin–orbit coupling is left out, which can move the gradients at and beside U. In our tests it moved some heavy elements' by next to nothing, and Bi's in Bi₂Se₃ by over half.", "The remaining notes are on the crystal's structure and ground state.", "Where empty 5f levels set the gap, that in r²SCAN can be far narrower than a hybrid functional's, and we haven't tested it against measurement.", "With spin–orbit coupling a gap in r²SCAN is usually too narrow, so it needn't be nearer the real one than the gap without."], "caution": "Some of these results are doubtful; see the notes after them.", "structure": {"cell": {"a": 6.755, "b": 8.674, "c": 9.163, "alpha": 105.51, "beta": 94.42, "gamma": 110.27}, "sites": [["Ba", "2i", 0.15, 0.0455, 0.2609], ["Ba", "2i", 0.1844, 0.5803, 0.8066], ["U", "2i", 0.4974, 0.7462, 0.2876], ["P", "2i", 0.2089, 0.821, 0.5298], ["P", "2i", 0.2258, 0.3086, 0.0364], ["O", "2i", 0.0019, 0.8086, 0.9617], ["O", "2i", 0.0572, 0.7212, 0.6154], ["O", "2i", 0.1426, 0.7391, 0.3517], ["O", "2i", 0.2071, 0.008, 0.5735], ["O", "2i", 0.2471, 0.5017, 0.1016], ["O", "2i", 0.2546, 0.2855, 0.8656], ["O", "2i", 0.3934, 0.2733, 0.1268], ["O", "2i", 0.4421, 0.834, 0.5619], ["O", "2i", 0.4133, 0.388, 0.6269], ["O", "2i", 0.4298, 0.8676, 0.1735]], "relaxed_in": "r²SCAN", "starting_structure": "a measured one from the Crystallography Open Database"}, "values": {"sites": {"Ba1": {"Vzz_1e21_V_per_m2": 4.17, "asymmetry": 0.74, "isotope": "137Ba", "quadrupole_coupling_size_MHz": 23.8, "highest_NQR_line_MHz": 12.9}, "Ba2": {"Vzz_1e21_V_per_m2": -9.59, "asymmetry": 0.76, "isotope": "137Ba", "quadrupole_coupling_size_MHz": 54.7, "highest_NQR_line_MHz": 29.9}, "U": {"Vzz_1e21_V_per_m2": 81.7, "asymmetry": 0.31, "Vzz_axis": "towards a neighbouring O"}, "P1": {"Vzz_1e21_V_per_m2": -3.02, "asymmetry": 0.28}, "P2": {"Vzz_1e21_V_per_m2": -2.75, "asymmetry": 0.89}, "O1": {"Vzz_1e21_V_per_m2": 7.28, "asymmetry": 0.09, "isotope": "17O", "quadrupole_coupling_size_MHz": 4.51, "highest_NQR_line_MHz": 1.35}, "O2": {"Vzz_1e21_V_per_m2": 7.28, "asymmetry": 0.12, "isotope": "17O", "quadrupole_coupling_size_MHz": 4.51, "highest_NQR_line_MHz": 1.35}, "O3": {"Vzz_1e21_V_per_m2": 6.86, "asymmetry": 0.26, "isotope": "17O", "quadrupole_coupling_size_MHz": 4.25, "highest_NQR_line_MHz": 1.26}, "O4": {"Vzz_1e21_V_per_m2": 7.74, "asymmetry": 0.14, "isotope": "17O", "quadrupole_coupling_size_MHz": 4.79, "highest_NQR_line_MHz": 1.43}, "O5": {"Vzz_1e21_V_per_m2": 7.63, "asymmetry": 0.15, "isotope": "17O", "quadrupole_coupling_size_MHz": 4.72, "highest_NQR_line_MHz": 1.41}, "O6": {"Vzz_1e21_V_per_m2": 8.05, "asymmetry": 0.27, "isotope": "17O", "quadrupole_coupling_size_MHz": 4.98, "highest_NQR_line_MHz": 1.47}, "O7": {"Vzz_1e21_V_per_m2": 7.57, "asymmetry": 0.14, "isotope": "17O", "quadrupole_coupling_size_MHz": 4.69, "highest_NQR_line_MHz": 1.4}, "O8": {"Vzz_1e21_V_per_m2": 7.04, "asymmetry": 0.4, "isotope": "17O", "quadrupole_coupling_size_MHz": 4.36, "highest_NQR_line_MHz": 1.27}, "O9": {"Vzz_1e21_V_per_m2": 1.19, "asymmetry": 0.59, "isotope": "17O", "quadrupole_coupling_size_MHz": 0.739, "highest_NQR_line_MHz": 0.209}, "O10": {"Vzz_1e21_V_per_m2": 1.11, "asymmetry": 0.12, "isotope": "17O", "quadrupole_coupling_size_MHz": 0.689, "highest_NQR_line_MHz": 0.206}}}, "ground_state": {"method": "r²SCAN", "program": "dft", "energy_above_hull_meV_per_atom": 0, "magnetic_order": "none"}, "notes_on_the_results": {"notes": ["Where the asymmetry is near 1, Vzz's sign and axis say little."]}, "run_times": {"this_property": ["r²SCAN single point with electric field gradients (30 atoms, 96 k-points, 800 eV cutoff): 84 s on 16 vCPUs (AMD EPYC)."]}}